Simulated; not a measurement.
{"formula": "BiRuO5", "space_group": "P1", "property": "altermagnetism and spin splitting", "method": {"name": "r²SCAN+rVV10", "program": "dft", "known_error": "Its classing of a given order agreed with a second analysis for all 137 antiferromagnets in our tests, so it is as sure as the calculated order and structure."}, "notes": ["These values belong to the calculated collinear order, which may well not be the real one, and another order would have others.", "The values leave out spin–orbit coupling.", "The remaining notes are on the crystal's structure and ground state.", "The ground state's two gaps alone don't show whether spin–orbit coupling has inverted the bands.", "Without a U, the gap in r²SCAN+rVV10 of a compound with moments on an open d shell can be several times too narrow.", "The magnetic orders were compared without spin–orbit coupling, which is strong on Ru, and can change which is lowest.", "r²SCAN+rVV10 can choose the wrong magnetic order, or give one to a crystal that really has none."], "caution": "The crystal's structure or ground state is in some doubt; see the notes after the results.", "structure": {"cell": {"a": 5.632, "b": 5.713, "c": 8.092, "alpha": 111.01, "beta": 90.32, "gamma": 113}, "sites": [["Bi", "1a", 0, 0, 0], ["Bi", "1a", 0.4127, 0.7757, 0.6358], ["Ru", "1a", 0.4056, 0.6367, 0.0677], ["Ru", "1a", 0.7871, 0.3442, 0.5823], ["O", "1a", 0.0793, 0.3418, 0.5019], ["O", "1a", 0.0512, 0.743, 0.7529], ["O", "1a", 0.2399, 0.3286, 0.8787], ["O", "1a", 0.259, 0.4753, 0.215], ["O", "1a", 0.2801, 0.8886, 0.1281], ["O", "1a", 0.5765, 0.0014, 0.4353], ["O", "1a", 0.6277, 0.5061, 0.5052], ["O", "1a", 0.5832, 0.8164, 0.8846], ["O", "1a", 0.7112, 0.2635, 0.7703], ["O", "1a", 0.7385, 0.7283, 0.1396]], "relaxed_in": "r²SCAN+rVV10", "starting_structure": "a calculated one from the Alexandria database"}, "values": {"is_altermagnet": false, "largest_spin_moment_within_a_sphere_μB": 0.43}, "ground_state": {"method": "r²SCAN+rVV10", "program": "dft", "energy_above_hull_meV_per_atom": 159, "magnetic_order": "antiferromagnetic"}, "notes_on_the_results": {"notes": ["In the calculated order, spins are opposed in all of the Ru1–Ru2 pairs at 4.40 Å and in none at 4.58 Å. An element's sites are numbered as they come in the structure. The real crystal's pattern can be another.", "It isn't an altermagnet, since a translation takes one spin's atoms to the other's, which makes the two spins' bands the same at every k-point. None of the orders that were searched is one.", "The remaining notes are on the crystal's structure and ground state.", "The crystal's relaxation moved far from the starting structure."]}}